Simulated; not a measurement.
{"formula": "Ge2O3(SO4)", "space_group": "Pmn2_1", "property": "refractive index and optical absorption", "method": {"name": "r²SCAN+rVV10 by independent particles, moved to HSE06's gap, without excitons, local fields, phonons or spin–orbit coupling", "program": "dft", "known_error": "In our tests on 54 crystals with direct gaps over 1.2 eV, it missed the refractive index measured below the gap by 3% on average, while Abbe numbers were about a quarter too high, and absorption near the edge was often only half the measured."}, "notes": ["Local fields would lower the index and the absorption most for light polarised perpendicular to its layers. In our tests on four layered semiconductors, that index less the one within the layers was 0.2 to 0.6 too high, so a large birefringence may be half the real one, and a small one many times too small or of the wrong sign.", "The remaining notes are on the crystal's structure and ground state.", "The gap in r²SCAN+rVV10 is typically 20 to 30% too narrow, by our tests."], "caution": "The crystal's structure or ground state is in some doubt; see the notes after the results.", "structure": {"cell": {"a": 9.818, "b": 5.628, "c": 5.082}, "sites": [["Ge", "4b", 0.1564, 0.0608, 0], ["S", "2a", 0, 0.3915, 0.3102], ["O", "2a", 0, 0.193, 0.4874], ["O", "2a", 0, 0.6265, 0.4088], ["O", "2a", 0, 0.9258, 0.9419], ["O", "4b", 0.1246, 0.36, 0.1179], ["O", "4b", 0.2436, 0.8901, 0.2272]], "relaxed_in": "r²SCAN+rVV10", "starting_structure": "a calculated one from the Open Quantum Materials Database"}, "values": {"refractive_index_at_long_wavelengths": 1.62, "electronic_permittivity": 2.62, "refractive_index_at_589_nm": 1.64, "refractive_index_at_589_nm_by_polarisation": {"along a": 1.63, "along b": 1.65, "along c": 1.63}, "birefringence_at_long_wavelengths": 0.027, "birefringence_at_589_nm": 0.027, "abbe_number": 60, "onset_of_direct_absorption_at_1_per_μm_eV": 5.83, "onset_above_band_gap_eV": 0.38, "onset_of_direct_absorption_at_10_per_μm_eV": 6.84, "direct_absorption_at_589_nm_per_μm": 0, "efficiency_of_an_ideal_solar_cell_0.5_μm_thick_by_direct_absorption_percent": 0.0}, "ground_state": {"method": "r²SCAN+rVV10", "program": "dft", "energy_above_hull_meV_per_atom": 106, "magnetic_order": "none"}, "notes_on_the_results": {"notes": ["Every transition is moved up by 1.31 eV, which makes the least direct gap 5.50 eV, as in HSE06. The band gap in HSE06 is 5.44 eV, and without phonons nothing is absorbed between the two.", "The transition across r²SCAN+rVV10's least direct gap, at Γ, is forbidden or nearly so: its Kane energy 2|p|²/m is under 0.01 eV. The first transition at that point whose mean Kane energy is 1 eV or more lies 0.72 eV higher.", "Direct absorption that is under 1 per μm, but can still matter in a thick piece, begins at the least direct gap of 5.50 eV.", "Some polarisation reaches 1 per μm at 5.79 eV, and at 5.89 eV all of them do, a spread of 0.09 eV. By axis, it is first reached at 5.79 eV along a, 5.84 eV along b and 5.89 eV along c.", "Up to 13 eV, the mean ε₂, smoothed, has peaks of 1.3 at 7.8 eV and 4.1 at 11.2 eV.", "The onsets share the error of HSE06's gap. In our tests on crystals other than halides to which it gave 4 to 6 eV, HSE06 missed 14 measured band gaps by 0.4 eV on average, nearly always too narrow, and 28 edges of absorption by as much, either way.", "The remaining notes are on the crystal's structure and ground state.", "The crystal's relaxation moved far from the starting structure."]}, "run_times": {"this_property": ["HSE06 single point with band energies (20 atoms, 18 k-points, bands at 6 k-points): 24 s on 16 vCPUs (AMD EPYC).", "r²SCAN+rVV10 single point with independent-particle optics, 2 runs (20 atoms, 72 k-points): 43 s (1 k-point for the optics, 35 empty bands) and 9.9 min (61 empty bands) on 4 vCPUs (AMD EPYC).", "Together these used 49 vCPU-minutes."]}}